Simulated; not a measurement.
{"formula": "Na3ScF6", "space_group": "P2_1/c", "property": "point defect", "of": {"defect": "F vacancy", "site": ["F", "4e", 0.1474, 0.1792, 0.4455]}, "method": {"name": "DD-RSH-CAM supercell at one k-point, with the atoms held where r²SCAN left them after a search in PBEsol, and corrected for its size", "program": "VASP 6.6.1, with our DFT code for the band gap and the permittivities, and pydefect 0.10.1 for the correction", "known_error": "Seven anion vacancies' levels were 0.2 eV from measured ones on average."}, "notes": ["Charges from +1 to −1 were calculated, in a supercell of 80 atoms whose images lie 11.1 Å apart. There, at one mean-value k-point, away from Γ, VASP relaxed nine defect structures with PBEsol, and then, with r²SCAN, the best at each charge that the defect held. A relaxation stops, often at its first step in the second functional, once it is predicted to gain under 4 meV more in the first or 8 meV in the second, and that gain is counted. One that runs out of steps may have up to 50 meV left. The size correction (after Kumagai and Oba) uses a static permittivity of 7 to 67 by axis. Of three sites it is on the one that is lowest at a charge of +1, by 0.04 and 0.07 eV in PBEsol. Its other charges were started only there, and on another site its levels may differ.", "Only the nearest neighbours are listed, so longer bonds may be left out.", "The remaining notes are on the crystal's structure and ground state.", "The gap of a halide in r²SCAN is typically 25 to 35% too narrow, by our tests."], "caution": "Some of these results are doubtful; see the notes after them.", "values": {"host_band_gap_eV": 13.93, "stable_charges": [1, 0, -1], "transition_levels": [{"charges": "+1/0", "above_valence_band_eV": 10.87, "below_conduction_band_eV": 3.06}, {"charges": "0/-1", "above_valence_band_eV": 11.74, "below_conduction_band_eV": 2.2}]}, "structure": {"cell": {"a": 5.536, "b": 5.792, "c": 9.666, "beta": 123.73}, "sites": [["Na", "2a", 0, 0, 0], ["Na", "4e", 0.221, 0.0596, 0.7399], ["Sc", "2d", 0.5, 0, 0.5], ["F", "4e", 0.1474, 0.1792, 0.4455], ["F", "4e", 0.2483, 0.7137, 0.4198], ["F", "4e", 0.3966, 0.0682, 0.2681]], "relaxed_in": "r²SCAN", "starting_structure": "a measured one from the Crystallography Open Database"}, "ground_state": {"method": "r²SCAN", "program": "our DFT code", "energy_above_hull_meV_per_atom": 0, "magnetic_order": "none"}, "notes_on_the_results": {"notes": ["VASP then ran DD-RSH-CAM on three of the defect's structures and on the perfect cell, with the atoms held. Those are the states that were stable in r²SCAN or might become so, and the hybrid hasn't tested any other charge. The valence-band top is the perfect cell's highest level, moved by r²SCAN's step from its k-point to the true top, and the gap of 13.9 eV is DD-RSH-CAM's by our DFT code. DD-RSH-CAM's share of exact exchange falls from 100% at short range to 50% at long range, which is the inverse of the crystal's electronic permittivity, and is half way between at 0.3 Å.", "As the Fermi level rises through the gap, the defect's charge goes from +1 to 0, then −1. (+1/0) lies 10.87 eV above the valence-band top and 3.06 eV below the conduction-band bottom. (0/−1) lies 11.74 eV above the valence-band top and 2.20 eV below the conduction-band bottom.", "Counting from the valence-band top, the study from r²SCAN's energies, in HSE06's gap of 9.3 eV, has (+1/0) at 7.36 eV; (0/−1) at 8.33 eV. That puts (+1/0) 1.97 eV and (0/−1) 1.00 eV below HSE06's conduction-band bottom.", "At a charge of +1, one F atom nearby moves 1.2 Å, to lie between two empty sites, and then has 1 Sc at 1.96 Å and 2 Na at 2.34 to 2.36 Å. At a charge of 0, with one unpaired electron and 70% of the atoms' spin on one Sc, its nearest Sc (at first 2.01 Å away) moves about 0.05 Å inwards, and its 2 nearest Na (at first 2.21 to 2.29 Å away) move by under 0.05 Å on average. At a charge of −1, its nearest Sc (at first 2.01 Å away) moves about 0.1 Å inwards, and its 2 nearest Na (at first 2.21 to 2.29 Å away) move by up to 0.2 Å inwards.", "At a charge of 0, DD-RSH-CAM leaves a force of 0.7 eV/Å, net of any in the perfect cell, on an atom, so that state might gain up to some tenths of an eV by relaxing.", "In the study in r²SCAN, the last electron at a charge of −1 is bound hardly more deeply, if at all, than one that traps itself in the perfect crystal, which gains 1.95 eV with its self-interaction avoided. So it may belong or pass to the host, and that charge may not be stable. In our tests on seven alkali halides, DD-RSH-CAM's gap was within 0.45 eV of the measured one in five, and 0.8 and 1.3 eV too wide in the two fluorides. So this gap may be too wide, and levels may lie nearer one edge or both than is given."]}, "run_times": {"this_property": ["Our DFT code, r²SCAN DFPT permittivity and Born charges with their ground state (20 atoms, 36 k-points, further k-points of its own for the field's response): 10 s on 16 vCPUs (AMD EPYC).", "Our DFT code, RPA@r²SCAN dielectric matrix at one q-point with its ground state (20 atoms, 2 k-points, 1,075 empty bands, 150 eV screening cutoff): 24 s on 16 vCPUs (AMD EPYC).", "Our DFT code, DD-RSH-CAM single point (20 atoms, 24 k-points): 84 s on 16 vCPUs (Intel Xeon).", "Our DFT code, DD-RSH-CAM's screened stand-in single point with band energies (20 atoms, 24 k-points, bands at 8 k-points): 1.8 min on 16 vCPUs (AMD EPYC).", "Our DFT code, r²SCAN single point (20 atoms, 36 k-points): 8 s on 4 vCPUs (AMD EPYC).", "Our DFT code, HSE06 single point with band energies (20 atoms, 24 k-points, bands at 8 k-points): 95 s on 16 vCPUs (AMD EPYC).", "Our DFT code, r²SCAN single point with band energies (20 atoms, 72 k-points, bands at 4 k-points): 17 s on 4 vCPUs (AMD EPYC).", "Our DFT code, r²SCAN DFPT Γ-point phonons, permittivity and Born charges with their ground state (20 atoms, 36 k-points, further k-points of its own for the field's response): 33 s on 16 vCPUs (AMD EPYC).", "pydefect, finite-size charge corrections, 10 runs: 2 to 3 s each on 4 vCPUs, summing to 22 s.", "Its runs, timed or not, include those on the perfect crystal, and the semilocal search for the defect's structures."]}}